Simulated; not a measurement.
{"formula": "MgF2", "space_group": "Imma", "property": "elastic stiffness", "method": {"name": "r²SCAN, from the stresses under strains of about 1% with the atoms relaxed, at 0 K", "program": "dft", "known_error": "In our tests of r²SCAN on semiconductors and insulators without moments, the bulk modulus was typically 6% from the measured one (167 crystals), and the shear modulus 4%, mostly too high (57)."}, "notes": ["The constants are the independent ones, in Voigt's notation, with x along a and y in the plane of a and b.", "The first three moduli are a polycrystal's, as Hill's means of Reuss's and Voigt's bounds, and they give the sound speeds and the Debye temperature. The hydrostatic bulk modulus is a single crystal's, in the limit of zero pressure. The minimum conductivity is Cahill's estimate of what vibrations alone would carry in the same solid fully disordered, at high temperature, and isn't the crystal's.", "An elastically stable crystal can still have unstable vibrations.", "The remaining notes are on the crystal's structure and ground state.", "The gap of a halide in r²SCAN is typically 25 to 35% too narrow, by our tests."], "caution": "Some of these results are doubtful; see the notes after them.", "structure": {"cell": {"a": 3.861, "b": 6.355, "c": 8.817}, "sites": [["Mg", "4e", 0, 0.25, 0.1109], ["F", "4a", 0, 0, 0], ["F", "4e", 0, 0.25, 0.3383]], "relaxed_in": "r²SCAN", "starting_structure": "a calculated one from the Alexandria database"}, "values": {"bulk_modulus_GPa": 53.7, "shear_modulus_GPa": 11.6, "young_modulus_GPa": 32.5, "poisson_ratio": 0.4, "elastically_stable": true, "elastic_constants_GPa": {"C11": 123, "C12": 30.2, "C13": 32.9, "C22": 89.2, "C23": 58.4, "C33": 55.4, "C44": 2.2, "C55": 22.1, "C66": 11.9}, "density_g_per_cm3": 1.91, "hydrostatic_bulk_modulus_GPa": 50.8, "bulk_modulus_bounds_GPa": [50.8, 56.7], "shear_modulus_bounds_GPa": [6.3, 16.9], "universal_anisotropy_index": 8.6, "bulk_over_shear_modulus": 4.62, "young_moduli_along_x_y_z_GPa": [102, 27.4, 15.6], "linear_compressibilities_along_x_y_z_per_TPa": [3.89, -1.33, 17.1], "longitudinal_sound_speed_km_per_s": 6.02, "transverse_sound_speed_km_per_s": 2.47, "mean_sound_speed_km_per_s": 2.79, "debye_temperature_K": 317, "minimum_lattice_thermal_conductivity_W_per_m_K": 0.89}, "measured": ["Measured on MgF2 (rutile type, P42/mnm): Debye temperature 602 K (derived from elastic constants).", "Measured on MgF2 (tetragonal, P42/mnm): Debye temperature 535 K (single crystal).", "Measured on MgF2 (rutile, P42/mnm): Debye temperature 602 K (from elastic constants).", "Measured on MgF2 (P42/mnm): Poisson's ratio 0.27.", "Measured on MgF2 (P42/mnm): Poisson's ratio 0.269.", "Measured on MgF2 (tetragonal, P42/mnm): Poisson's ratio 0.271.", "Measured on MgF2 (P42/mnm): Young's modulus 115 GPa.", "Measured on MgF2 (P42/mnm): Young's modulus 138 GPa (298 K).", "Measured on MgF2 (P42/mnm): Young's modulus 114 GPa (polycrystal, hot-pressed).", "Measured on MgF2 (P42/mnm): bulk modulus 99.1 GPa.", "Measured on MgF2 (rutile, P42/mnm): bulk modulus 100.99 GPa (single crystal, 298 K, adiabatic, Hill average from single-crystal constants, ultrasonic pulse).", "Measured on MgF2 (rutile, P42/mnm): bulk modulus 99.6 GPa (isothermal, ultrasonic).", "Measured on MgF2 (P42/mnm): density 3.148 g/cm³ (theoretical density).", "Measured on MgF2 (sellaite, P42/mnm): density 3.177 g/cm³ (X-ray).", "Measured on MgF2 (rutile, P42/mnm): longitudinal speed of sound 7.4 km/s (polycrystal).", "Measured on MgF2 (rutile, P42/mnm): longitudinal speed of sound 7.41 km/s (polycrystal, 298 K, ultrasonic pulse).", "Measured on MgF2 (P42/mnm): shear modulus 53.9 GPa.", "Measured on MgF2 (rutile, P42/mnm): shear modulus 54.6 GPa (single crystal, 293 K, Hill average from single-crystal constants, ultrasonic pulse).", "Measured on MgF2 (rutile, P42/mnm): transverse speed of sound 4.164 km/s (polycrystal, 298 K, ultrasonic pulse).", "Measured on MgF2 (rutile, P42/mnm): transverse speed of sound 4.14 km/s (polycrystal)."], "ground_state": {"method": "r²SCAN", "program": "dft", "energy_above_hull_meV_per_atom": 161, "magnetic_order": "none"}, "notes_on_the_results": {"notes": ["The crystal is so anisotropic that its polycrystal's shear modulus, and what follows from that, is only a rough guide.", "The remaining notes are on the crystal's structure and ground state.", "The crystal lies 161 meV per atom above another structure of this formula, one from the Materials Project in space group P4_2/mnm."]}, "run_times": {"this_property": ["r²SCAN relaxation in a fixed cell for the elastic constants, 7 runs (6 atoms, 192 k-points): from 9 s (1 step) to 28 s (5 steps) on 4 vCPUs (Intel Xeon), summing to 2.4 min."]}}